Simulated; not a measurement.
{"formula": "Ba3MnTi2O9", "space_group": "P6_3mc", "property": "relaxed structure and formation energy", "method": {"name": "r²SCAN+U (U = 1.7 eV on Mn and 1.4 eV on Ti)", "program": "dft", "known_error": "On oxides and halides with a U in our tests, it missed measured formation enthalpies by 0.03 eV per atom and volumes by 1% on average. Its competing phases and elements may have used any of our builds. Put on one zero, their energies agreed within 0.13 meV per atom in nine of ten, but about one magnetic run in fifty ended in another state."}, "notes": ["A learned potential took the relaxation's first steps, and DFT finished it. No distortion of lower symmetry was looked for, except any that an order of spins or orbitals brings, so the crystal may be unstable against one.", "The hull is built from a list of measured and predicted phases of these elements, in the same method. Most of those were relaxed by a learned potential and then loosely by DFT, which in a few left the potential's cell as it was.", "The energies of the metals with a U, and of O₂, F₂ and Cl₂, each have a shift that is fitted to measured formation enthalpies.", "A label such as Ba1 counts that element's sites, in the structure's order.", "The formation energy is relative to bcc Ba, Mn's fitted energy, Ti's fitted energy and O₂'s fitted energy.", "Our list of phases has no other structure of this formula, so none was compared.", "Its gap is called direct or indirect in the zone of the magnetic cell, which is twice as large as the crystal's primitive cell and folds its bands.", "In our tests on oxides, the gap in r²SCAN with a U missed measured ones by 0.5 eV on average, and was about as often too wide as too narrow.", "r²SCAN+U can choose the wrong magnetic order, or give one to a crystal that really has none."], "structure": {"cell": {"a": 5.696, "c": 13.942}, "sites": [["Ba", "2a", 0, 0, 0], ["Ba", "2b", "1/3", "2/3", 0.1533], ["Ba", "2b", "1/3", "2/3", 0.8403], ["Mn", "2b", "1/3", "2/3", 0.5918], ["Ti", "2a", 0, 0, 0.2439], ["Ti", "2b", "1/3", "2/3", 0.4009], ["O", "6c", 0.1661, 0.8339, 0.3345], ["O", "6c", 0.1662, 0.8338, 0.6725], ["O", "6c", 0.48, 0.52, 0.5068]], "relaxed_in": "r²SCAN+U (U = 1.7 eV on Mn and 1.4 eV on Ti)", "before_relaxation": {"source": "a calculated one from the Open Quantum Materials Database", "space_group": "P6_3mc", "cell": {"a": 5.698, "c": 13.948}, "sites": [["Ba", "2a", 0, 0, 0], ["Ba", "2b", "1/3", "2/3", 0.1549], ["Ba", "2b", "1/3", "2/3", 0.8417], ["Mn", "2b", "1/3", "2/3", 0.5921], ["Ti", "2a", 0, 0, 0.2444], ["Ti", "2b", "1/3", "2/3", 0.4014], ["O", "6c", 0.1653, 0.8347, 0.334], ["O", "6c", 0.167, 0.833, 0.6721], ["O", "6c", 0.4822, 0.5178, 0.5058]]}}, "values": {"formation_energy_eV_per_atom": -3.126, "energy_above_hull_meV_per_atom": 2, "band_gap_eV": 2.54, "gap_is_direct": false, "least_direct_gap_eV": 2.62, "density_g_per_cm3": 5.99, "volume_Å3_per_atom": 13.06, "magnetic_order": "antiferromagnetic", "kind_of_order_is_decided_in_this_method": true, "net_moment_μB_per_formula_unit": 0.0, "dimensions_of_bonding": 3, "is_polar": true, "nearest_neighbours_Å": {"Mn–O": 1.87, "Ti–O": 1.89, "Ba–O": 2.75}, "neighbours": {"Ba1, Ba2 and Ba3": "12 O at 2.75 to 3.02 Å", "Mn": "6 O (3 at 1.87 and 3 at 2.00 Å) [MnO₆ octahedron, angles 84 to 92°]", "Ti1 and Ti2": "6 O at 1.89 to 2.07 Å [TiO₆ octahedron, angles 75 to 98°]", "O1": "2 Ti at 1.89 and 2.07 Å (172° apart) and 4 Ba (1 at 2.83, 2 at 2.85 and 1 at 3.02 Å)", "O2 and O3": "1 Ti at 1.92 to 2.07 Å, 1 Mn at 1.87 to 2.00 Å (Ti–O–Mn 85 to 177°) and 4 Ba at 2.75 to 2.96 Å"}, "shortest_distances_of_other_pairs_Å": {"Mn–Ti": 2.66, "Ba–Ti": 3.4, "Ba–Mn": 3.4, "Ba–Ba": 3.92, "Ti–Ti": 3.95}, "lowest_mixture_of_other_formulas": [{"formula": "Ba2MnTiO6", "space_group": "R3m", "share_of_atoms": 0.667, "formation_energy_eV_per_atom": -2.986, "structure_is_from": "our own calculations"}, {"formula": "BaTiO3", "space_group": "R3m", "share_of_atoms": 0.333, "formation_energy_eV_per_atom": -3.412, "structure_is_from": "the Materials Project"}], "energy_above_that_mixture_meV_per_atom": 2}, "notes_on_the_results": {"notes": ["Through its 12 O, Ba1 shares faces with 6 Ba, 3 Mn and 5 Ti, and corners with 12 Ba. Through its 12 O, Ba2 shares faces with 7 Ba, 3 Mn and 4 Ti, and corners with 9 Ba and 3 Ti. Through its 12 O, Ba3 shares faces with 7 Ba, 1 Mn and 6 Ti, and corners with 9 Ba and 3 Mn. Through its 6 O, Mn shares faces with 7 Ba and 1 Ti, and corners with 3 Ba and 3 Ti. Through its 6 O, Ti1 shares faces with 8 Ba, and corners with 3 Mn and 3 Ti (Ti–O–Ti 172°). Through its 6 O, Ti2 shares faces with 7 Ba and 1 Mn, and corners with 3 Ba and 3 Ti (Ti–O–Ti 172°).", "Occupations of the d shells' natural orbitals, out of 1 for each spin, with U = 1.7 eV on Mn and 1.4 eV on Ti: Mn, majority 0.99 × 3, 0.50 × 2 and minority 0.32 × 2, 0.14, 0.13 × 2; Ti1, 0.28 × 2, 0.19 × 3 in both spins; Ti2, 0.29 × 2, 0.19 × 3 in both spins."]}, "run_times": {"relaxation_and_ground_state": ["The learned potential PET-OMat, first guess at the structure, which DFT may not use (30 atoms): 16 s on 4 vCPUs (AMD EPYC).", "r²SCAN+U single point, 3 runs (30 atoms, 32 k-points, spin-polarised): from 32 s (light settings) to 41 s on 4 vCPUs (AMD EPYC), summing to 1.8 min.", "r²SCAN+U single point, 7 runs (spin-polarised): from 23 s (60 atoms, 16 k-points, light settings) to 1.9 min (60 atoms, 72 k-points) on 16 vCPUs (AMD EPYC), summing to 5.5 min.", "r²SCAN+U relaxation (30 atoms, 32 k-points, spin-polarised, 8 steps): 33 s on 16 vCPUs (AMD EPYC).", "r²SCAN+U single point (30 atoms, 32 k-points, light settings): 25 s on 4 vCPUs (AMD EPYC).", "r²SCAN+U single point with band energies, 3 runs (60 atoms, 72 k-points, spin-polarised): from 2.3 min (bands at 14 k-points) to 4.0 min (bands at 37 k-points) on 16 vCPUs (AMD EPYC), summing to 8.6 min.", "Together these used 4.1 vCPU-hours."]}}